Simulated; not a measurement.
{"formula": "YPdAs", "space_group": "P6_3/mmc", "property": "plasma frequency and Fermi velocity", "method": {"name": "r²SCAN", "program": "The DFT code and BoltzTraP2 26.3.1", "known_error": "In our tests on 28 metals, its plasma frequencies missed the measured ones by 13% in the median and were mostly too high, most of all in the magnets Fe and FeSn, at 1.7 and 2.6 times the measured."}, "notes": ["BoltzTraP2 interpolated the bands from 5958 irreducible k-points. The sums over the Fermi surface are at 300 K, without spin–orbit coupling. The plasma frequency is Drude's, unscreened. All electrons are taken to have one mean free path λ, which isn't calculated. Correlations that make electrons heavier are left out."], "caution": "The crystal's structure or ground state is in some doubt; see the notes after the results.", "values": {"plasma_frequency_eV": 1.95, "rms_fermi_velocity_1e5_m_per_s": 3.28, "resistivity_times_mean_free_path_1e-16_ohm_m2": 52.8, "lowest_plasma_frequency_eV": 1.67, "highest_plasma_frequency_eV": 2.08, "resistivity_times_mean_free_path_along_best_axis_1e-16_ohm_m2": 49.5, "resistivity_times_mean_free_path_along_worst_axis_1e-16_ohm_m2": 54.6}, "structure": {"cell": {"a": 4.295, "c": 7.531}, "sites": [["Y", "2a", 0, 0, 0], ["Pd", "2c", "1/3", "2/3", 0.25], ["As", "2d", "1/3", "2/3", 0.75]], "relaxed_in": "r²SCAN", "starting_structure": "a calculated one from the Alexandria database"}, "ground_state": {"method": "r²SCAN", "program": "dft", "energy_above_hull_meV_per_atom": 21, "magnetic_order": "none"}, "notes_on_the_results": {"notes": ["The plasma frequency is 2.08 eV in the ab plane and 1.67 along c, with a root mean square of 1.95. On their own k-mesh, these sums have 0.27 states per eV and atom at the Fermi level.", "The resistivity times λ is 54.6 × 10⁻¹⁶ Ω m² in the ab plane and 49.5 along c, with a harmonic mean of 52.8.", "The remaining notes are on the crystal's structure and ground state.", "Another structure of this formula, one built by analogy with a form of TbPdAs, in space group Pnma, lies 21 meV per atom below the crystal."]}, "run_times": {"this_property": ["r²SCAN single point with band energies, 2 runs (6 atoms, 486 k-points): 10 s (bands at 64 k-points) and 27 s (bands at 135 k-points) on 4 vCPUs (Intel Xeon).", "r²SCAN single point with band energies, 12 runs (6 atoms, 486 k-points): from 4 s (bands at 320 k-points) to 23 s (bands at 1,099 k-points) on 16 vCPUs, summing to 2.6 min.", "BoltzTraP2, band interpolation and Boltzmann transport, 5 runs (6 atoms, 6 bands): from 5 s (135 irreducible k-points) to 58 s (2,197 irreducible k-points) on 4 vCPUs (AMD EPYC), summing to 90 s.", "BoltzTraP2, band interpolation and Boltzmann transport (6 atoms, 6 bands, 5,958 irreducible k-points): 3.3 min on 32 vCPUs (Intel Xeon).", "Together these used 2.6 vCPU-hours."]}}